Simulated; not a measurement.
{"formula": "AuGaS2", "space_group": "Cc", "property": "large polarons", "method": {"name": "r²SCAN, by Fröhlich's model and Feynman's solution of it, from the band masses, the Born charges and the vibrations at Γ", "program": "dft", "known_error": "In our tests on six simple semiconductors and halides, the electrons' coupling lay within 20% of the value that follows from measurements in five (listed by Devreese, arXiv:cond-mat/0004497) and was half of it in CuCl (whose measured phonon we took from memory), and holes, edges of d or f bands and compounds of Pb, Bi or Po weren't tested."}, "notes": ["Spin–orbit coupling is left out. Where an edge is made of the levels of Au, other than s levels, it can change that carrier's mass severalfold, and the other values change with the mass.", "Masses are in electron masses, at the polar phonons' energy from each band edge, and α is the Fröhlich coupling. The model leaves out short-range forces, which can trap a carrier whatever its α.", "Here k is in the reciprocal vectors of the cell that is given.", "The remaining notes are on the crystal's structure and ground state.", "The gap in r²SCAN is typically 20 to 30% too narrow, by our tests.", "With spin–orbit coupling a gap in r²SCAN is usually too narrow, so it needn't be nearer the real one than the gap without."], "caution": "The crystal's structure or ground state is in some doubt; see the notes after the results.", "structure": {"cell": {"a": 8.648, "b": 8.611, "c": 6.265, "beta": 131.18}, "sites": [["Au", "4a", 0, 0.0125, 0], ["Ga", "4a", 0.0865, 0.3797, 0.4597], ["S", "4a", 0.1691, 0.38, 0.1793], ["S", "4a", 0.2568, 0.1706, 0.7707]], "relaxed_in": "r²SCAN", "starting_structure": "a calculated one from the Alexandria database"}, "values": {"electron_frohlich_coupling": 0.501, "electron_polaron_binding_meV": 17, "electron_polaron_mass_m_e": 0.43, "hole_frohlich_coupling": 0.588, "hole_polaron_binding_meV": 19, "hole_polaron_mass_m_e": 0.5, "mean_longitudinal_polar_phonon_meV": 33}, "ground_state": {"method": "r²SCAN", "program": "dft", "energy_above_hull_meV_per_atom": 34, "magnetic_order": "none"}, "notes_on_the_results": {"notes": ["ε∞ is 6.87 and ε₀ is 9.35, and 1/ε∞ − 1/ε₀, as a mean over directions, is 0.0384. The longitudinal polar modes that screen most lie between 14 and 48 meV. One mean stands for them only roughly.", "Electrons, at a point near k = (0, 0.11, 0): the conductivity mass is 0.39, and α uses ⟨√m⟩² = 0.40. Summed over the polar modes, α is 0.50, and with a mean phonon of 33 meV the length √(ħ/2mω) is 17.0 Å. The polaron is bound by 16.7 meV, and its mass is 0.43.", "Holes, at the zone-boundary point k = (0, 1, 0): the conductivity mass is 0.44, and α uses ⟨√m⟩² = 0.52. Summed over the polar modes, α is 0.59, and with a mean phonon of 33 meV the length √(ħ/2mω) is 15.0 Å. The polaron is bound by 19.3 meV, and its mass is 0.50. With the band's anisotropy, the coupling is taken to add to the polaron's mass as α = 0.70 would in a round band. By direction and band, the masses run from about 0.24 to 1.8 or more, so one mass stands for them only roughly.", "The remaining notes are on the crystal's structure and ground state.", "Learned potentials relaxed some other structures of this formula and put them higher, and DFT didn't calculate them, so one may still be lower."]}, "run_times": {"this_property": ["r²SCAN DFPT Γ-point phonons, permittivity and Born charges with their ground state (8 atoms, 100 k-points, further k-points of its own for the field's response): 90 s on 16 vCPUs (Intel Xeon).", "r²SCAN single point with band energies (8 atoms, 60 k-points, bands at 196 k-points): 16 s on 16 vCPUs (Intel Xeon).", "r²SCAN single point with band energies (8 atoms, 60 k-points, bands at 105 k-points): 29 s on 4 vCPUs (Intel Xeon).", "Together these used 30 vCPU-minutes."]}}